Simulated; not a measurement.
{"material": "Fm-3m VN(100) on Pa-3 CuS₂(100)", "family": "joints between two conductors", "design": {"substrate": "CuS2", "film": "VN", "fit": 1}, "method": "One abrupt interface between two stoichiometric slabs in vacuum, at 0 K, with the film strained to the substrate. Each crystal was relaxed beforehand in r²SCAN+rVV10 in VASP. The learned potential PET-MAD ranked its faces and endings, and with D3 chose the arrangement, and but for a ferromagnet set the film's thinning and inner displacements and each slab's far face, which DFT holds as they are. r²SCAN+rVV10 in our DFT code (PAW, 480 eV, dipole correction) relaxed up to 6 Å on each side of the interface, and the same atoms of each slab alone, for up to three pairs of endings. The values are those of the pair with the highest work of separation less what its two cuts cost in the potential.", "check_against_measurements": {"summary": "The works were compared with published values for 30 pairs. The 6 pairs of solid elements, whose values rest on estimated surface energies, were 0.27 J/m² off (root mean square), but the 24 of a metal on a carbide, nitride or boride, mostly measured as liquid drops and then raised by 28% (the median by which the solid metals' calculated surface energies exceed their liquids' measured surface tensions), were 1.3 J/m² too high on average, and their differences hardly beat predicting none (1.15 against 1.26 J/m²). The work functions of 41 faces, nearly all of elements, were 0.31 eV off, and 0.11 eV too low on average. Works between other compounds, and the distance, are unchecked. About a fifth of the library was added after this comparison: most of its magnets, ordered alloys and semimetals, every crystal of over 24 atoms, and those with Pr, Nd or a noble gas.", "properties": {"work of separation": {"bar": "missed, with an error in a change of 1.18 J/m², against a bar of 0.45 and 1.44 for predicting no change", "least_change_taken_as_resolved": "1.45 J/m²"}, "contact potential": {"bar": "missed, with an error in a change of 0.41 eV, against a bar of 0.30 and 0.82 for predicting no change", "least_change_taken_as_resolved": "0.45 eV"}}}, "warnings": ["Nothing tests whether the two crystals would react, or whether this interface could be grown. Other faces, endings or oxygen contents can give very different values."], "substrate": {"formula": "CuS2", "space_group": "Pa-3", "lattice_lengths_A": [5.761, 5.761, 5.761], "face": "(100)", "cells_in_the_ending": 1, "outer_planes_before_relaxing": "S₂, Cu₂ at 0.6 Å, S₂ at 1.2 Å, S₂ at 2.9 Å", "bare_work_function_eV": 5.3}, "film": {"formula": "VN", "space_group": "Fm-3m", "lattice_lengths_A": [4.099, 4.099, 4.099], "face": "(100)", "cells_in_the_ending": 1, "outer_planes_before_relaxing": "VN, VN at 2.0 Å", "bare_work_function_eV": 3.8}, "fit": "4 cells of VN(100) on 1 of CuS₂(100), with [01-1] along [010], in 33.2 Å² and 72 atoms; the film is strained by −0.6% and −0.6% in the plane and +0.6% along its normal", "values": {"work_of_separation_J_per_m2": 1.27, "shortest_distance_across_A": 2.48, "contact_potential_eV": -1.49}, "standard_errors": {}, "definitions": {"work_of_separation_J_per_m2": "The energy to part the interface into two relaxed slabs, with the film still strained.", "shortest_distance_across_A": "The shortest distance between an atom of the substrate and one of the film.", "contact_potential_eV": "The film's work function less the substrate's, on the bare faces that join."}, "search": ["the learned potential PET-MAD, with D3's dispersion, relaxed 32 placings, and has a work of separation of 1.54 J/m² for this one", "CuS₂ ends, before relaxing and in one cell of its face, in S₂, Cu₂ at 0.6 Å, S₂ at 1.2 Å, S₂ at 2.9 Å", "VN ends, before relaxing and in one cell of its face, in VN, VN at 2.0 Å"], "other_endings": [], "bonding": "shortest distance across 2.48 Å (V–S, the film's atom first); contacts within 1.17 times their covalent radii and 0.7 Å of both atoms' shortest: V–S 6.0 per nm² at 2.48 Å, V–Cu 6.0 per nm² at 3.23 Å", "structure": {"cell_A": [[5.761, 0.0, 0.0], [0.0, 5.761, 0.0], [0.0, 0.0, 35.84]], "symbols": "S S Cu Cu S S S S Cu Cu S S S S Cu Cu S S S S Cu Cu S S V N V N V N V N V N V N V N V N V N V N V N V N V N V N V N V N V N V N V N V N V N V N V N V N", "substrate_atoms": 24, "positions_from_the_learned_potential_A": [[3.49, 3.61, 6.64], [5.15, 0.73, 6.64], [5.65, 2.95, 7.44], [2.98, 0.07, 7.44], [2.28, 2.37, 7.71], [0.6, 5.25, 7.71], [3.48, 5.16, 9.62], [5.16, 2.27, 9.62], [0.02, 5.76, 10.12], [2.85, 2.88, 10.12], [2.29, 0.59, 10.74], [0.59, 3.47, 10.74], [3.47, 3.46, 12.45], [5.17, 0.58, 12.45], [5.74, 2.87, 13.05], [2.9, 5.75, 13.06], [2.27, 2.28, 13.58], [0.61, 5.16, 13.58], [3.5, 5.14, 15.43], [5.13, 2.26, 15.42], [0.07, 0.02, 15.81], [2.81, 2.9, 15.8], [2.33, 0.67, 16.52], [0.54, 3.55, 16.51], [1.52, 4.63, 28.94], [2.96, 0.31, 29.2], [0.08, 0.31, 27.14], [1.52, 4.63, 27.02], [1.52, 4.63, 24.98], [0.08, 0.31, 24.98], [0.05, 0.57, 23.06], [1.4, 4.76, 22.93], [1.31, 4.71, 20.8], [0.04, 0.49, 20.92], [5.68, 0.43, 18.97], [1.45, 4.8, 18.9], [4.4, 4.63, 28.94], [0.08, 0.31, 29.2], [2.96, 0.31, 27.14], [4.4, 4.63, 27.02], [4.4, 4.63, 24.98], [2.96, 0.31, 24.98], [2.81, 0.42, 23.02], [4.37, 4.82, 22.9], [4.4, 4.8, 20.75], [2.87, 0.39, 20.91], [2.92, 0.55, 18.87], [4.29, 4.8, 18.71], [1.52, 1.75, 28.94], [2.96, 3.19, 29.2], [0.08, 3.19, 27.14], [1.52, 1.75, 27.02], [1.52, 1.75, 24.98], [0.08, 3.19, 24.98], [5.68, 3.3, 23.02], [1.48, 1.95, 22.93], [1.6, 1.88, 20.81], [5.75, 3.27, 20.91], [5.73, 3.44, 18.87], [1.44, 1.93, 18.91], [4.4, 1.75, 28.94], [0.08, 3.19, 29.2], [2.96, 3.19, 27.14], [4.4, 1.75, 27.02], [4.4, 1.75, 24.98], [2.96, 3.19, 24.98], [2.94, 3.46, 23.06], [4.28, 1.88, 22.9], [4.27, 1.85, 20.76], [2.91, 3.37, 20.92], [2.98, 3.3, 18.97], [4.36, 1.91, 18.71]], "relaxed_positions_A": [[3.49, 3.61, 6.64], [5.15, 0.73, 6.64], [5.65, 2.95, 7.44], [2.98, 0.07, 7.44], [2.28, 2.37, 7.71], [0.6, 5.25, 7.71], [3.48, 5.16, 9.62], [5.16, 2.27, 9.62], [0.02, 5.76, 10.12], [2.85, 2.88, 10.12], [2.29, 0.59, 10.74], [0.59, 3.47, 10.74], [3.46, 3.48, 12.41], [5.18, 0.6, 12.41], [5.74, 2.9, 13.04], [2.91, 5.78, 13.05], [2.27, 2.31, 13.56], [0.61, 5.19, 13.56], [3.5, 5.2, 15.39], [5.14, 2.31, 15.39], [0.07, 0.05, 15.76], [2.81, 2.94, 15.76], [2.31, 0.71, 16.48], [0.57, 3.59, 16.48], [1.44, 4.82, 28.96], [2.88, 0.51, 29.21], [-0.0, 0.5, 27.15], [1.44, 4.82, 27.03], [1.44, 4.82, 25.0], [-0.0, 0.5, 25.0], [-0.03, 0.5, 23.02], [1.44, 4.81, 22.96], [1.43, 4.83, 20.86], [-0.02, 0.5, 20.9], [5.69, 0.49, 18.95], [1.44, 4.82, 18.91], [4.32, 4.82, 28.96], [0.0, 0.51, 29.21], [2.88, 0.5, 27.15], [4.32, 4.82, 27.03], [4.32, 4.82, 25.0], [2.88, 0.5, 25.0], [2.85, 0.5, 22.99], [4.32, 4.83, 22.9], [4.31, 4.82, 20.71], [2.89, 0.5, 20.89], [2.98, 0.52, 18.86], [4.3, 4.83, 18.63], [1.44, 1.94, 28.96], [2.88, 3.39, 29.21], [-0.0, 3.38, 27.15], [1.44, 1.94, 27.03], [1.44, 1.94, 25.0], [-0.0, 3.38, 25.0], [5.76, 3.38, 23.0], [1.44, 1.95, 22.96], [1.44, 1.93, 20.86], [5.74, 3.38, 20.89], [5.65, 3.4, 18.86], [1.44, 1.94, 18.91], [4.32, 1.94, 28.96], [0.0, 3.39, 29.21], [2.88, 3.38, 27.15], [4.32, 1.94, 27.03], [4.32, 1.94, 25.0], [2.88, 3.38, 25.0], [2.94, 3.38, 23.02], [4.32, 1.94, 22.9], [4.32, 1.94, 20.71], [2.89, 3.38, 20.9], [2.94, 3.37, 18.95], [4.33, 1.95, 18.63]], "largest_force_eV_per_A": 0.062}, "run_times": ["structure search with the learned potential PET-MAD and D3 (72 atoms): 113 s on 16 vCPUs (Intel Xeon).", "r²SCAN+rVV10 relaxation of a slab in our DFT code, 3 runs (24 to 72 atoms): 24 to 868 s each on 16 vCPUs (AMD EPYC, Intel Xeon).", "r²SCAN+rVV10 single point of a slab in our DFT code, 3 runs (24 to 72 atoms): 19 to 144 s each on 16 vCPUs (AMD EPYC)."]}